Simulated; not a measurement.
{"formula": "Nb2NiZn", "space_group": "P4/mmm", "property": "orbital make-up of the electronic states", "method": {"name": "r²SCAN, with Löwdin's projections of the states", "program": "our DFT code", "known_error": "In our tests on 61 crystals, our DFT code and VASP agreed within 0.05 eV on a centre and 1 point on a share nine times in ten, but another choice of orbitals often changes a share by 10 to 60% of itself, and typically moves a centre by 0.1 eV, or by 0.3 for an early metal's d and 0.7 for a metal's p."}, "notes": ["Our DFT code projects the states on free atoms' orbitals, made orthogonal by Löwdin's method, and our own script averages over energy, so counts and shares are approximate.", "A shell's centre is the mean energy of the middle 80% of its filled states, over all its element's atoms, and its marks are the means around their 10% and 90% points. Its count includes its share of the bonds, so a formally empty shell has one too.", "In our tests against measurement (in arXiv:1505.05245 and arXiv:2007.11150), r²SCAN put the d states of Zn and Cd 1.6 to 3.2 eV too high.", "Energies are from the Fermi level, and states are counted down to −12 eV, or −17 for Nb 4d and Zn 3d. A shell may have gaps between its marks, so its centre is a mean and needn't be a level. Weight in a distant band can pull a mark far out, and the centre too.", "Densities of states are of both spins, and are converged to about 5%, except beside narrow peaks and in dips. Those at the Fermi level are averaged over about 0.1 eV, so beside a steep edge they take in its tail.", "The rest of the states lies in shells that aren't named, such as most elements' outer s, or in no orbital, as between the atoms. Most metals' empty p shells aren't projected on, so their neighbours' counts and shares take in part of that weight."], "values": {"filled_shells": {"Nb 4d": {"electrons_per_atom": 4.5, "centre_eV": -2.2, "lower_mark_eV": -4.7, "upper_mark_eV": -0.4}, "Ni 3d": {"electrons_per_atom": 8.8, "centre_eV": -2.23, "lower_mark_eV": -3.4, "upper_mark_eV": -0.8}, "Zn 3d": {"electrons_per_atom": 9.9, "centre_eV": -7.25, "lower_mark_eV": -7.6, "upper_mark_eV": -6.9}}, "states_at_the_fermi_level_per_eV_per_atom": 0.9, "mean_states_per_eV_per_atom_in_ranges_from_the_fermi_level": {"−1.5 to 0 eV": 1.05, "−0.3 to 0 eV": 0.81, "0 to 0.3 eV": 0.79, "0 to 1.5 eV": 0.57}, "shares_at_the_fermi_level_percent": {"Nb 4d": 62, "Ni 3d": 22, "Zn 3d": 1, "the rest": 15}, "states_at_the_fermi_level_per_eV_per_atom_of_its_element": {"Nb 4d": 1.11, "Ni 3d": 0.8, "Zn 3d": 0.024}}, "structure": {"cell": {"a": 2.782, "c": 7.725}, "sites": [["Nb", "2g", 0, 0, 0.2375], ["Ni", "1c", 0.5, 0.5, 0], ["Zn", "1d", 0.5, 0.5, 0.5]], "relaxed_in": "r²SCAN", "starting_structure": "a calculated one from the Alexandria database"}, "ground_state": {"method": "r²SCAN", "program": "our DFT code", "energy_above_hull_meV_per_atom": 102, "magnetic_order": "none"}, "notes_on_the_results": {"notes": ["Within 1.5 eV of the Fermi level the density of states, per eV and atom and averaged over about 0.1 eV, is highest (1.36) at −0.85 eV. Within 1.5 eV of the Fermi level it is lowest (0.33) at the upper end of that range."]}, "run_times": {"this_property": ["Our DFT code, r²SCAN single point with density of states (4 atoms, 845 k-points, 5,184-point k-mesh for the density of states): 34 s on 4 vCPUs (Intel Xeon)."]}}